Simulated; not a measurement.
{"formula": "MoSeS", "space_group": "P-3m1", "property": "point defect", "of": {"defect": "Se vacancy"}, "method": {"name": "r²SCAN+rVV10 supercell at one k-point, searched from several starting structures in PBEsol, corrected for its size, and set against HSE06's band edges", "program": "VASP 6.6.1, with our DFT code for the band edges and the permittivity, our DFT code for the search for higher spins, and pydefect 0.10.1 for the correction", "known_error": "Seven anion vacancies' levels were 0.6 eV from measured ones on average; formation energies were 0.5 eV off for Schottky and Frenkel pairs, nearly all in halides, and a like calculation of neutral oxygen vacancies was 0.8 eV off."}, "notes": ["Charges from +2 to −2 were calculated, in a supercell of 54 atoms whose images lie 9.7 Å apart. There, at one mean-value k-point, away from Γ, VASP relaxed nine defect structures with PBEsol, and then, with r²SCAN+rVV10, the best at each charge that the defect held. A relaxation stops, often at its first step in the second functional, once it is predicted to gain under 4 meV more in the first or 8 meV in the second, and that gain is counted. One that runs out of steps may have up to 50 meV left. The size correction (after Kumagai and Oba) uses a static permittivity of 6.1 to 15.8 by axis."], "caution": "Some of these results are doubtful; see the notes after them.", "values": {"host_band_gap_eV": 1.29, "stable_charges": [0, -1], "transition_levels": [{"charges": "0/-1", "above_valence_band_eV": 0.78, "below_conduction_band_eV": 0.52}], "formation_energy_with_fermi_level_at_valence_band_top_eV": {"0": 1.62, "-1": 2.39, "-2": 3.75}, "formation_energy_with_fermi_level_in_mid_gap_eV": 1.62, "growth_for_these_energies": {"favours_the_defect": "most", "chemical_potentials_from_elements_at_0_K_eV": {"Se": -1.13}, "in_equilibrium_with": ["the phases into which the crystal would decompose, in its place", "elemental Mo", "solid MoS₂ from the Materials Project", "solid Mo₃Se₄S₂ from our own calculations"]}, "opposite_growth": {"chemical_potentials_from_elements_at_0_K_eV": {"Se": 0.0}, "in_equilibrium_with": ["the phases into which the crystal would decompose, in its place", "elemental Se"], "adds_to_formation_energy_eV": 1.13}, "unpaired_electrons": {"0": 0, "-1": 1}, "capture_of_a_carrier": {"charge_before": -1, "captures": "hole", "zero_phonon_line_eV": 0.78, "relaxation_energy_eV": 0.08, "mean_phonon_energy_meV": null, "huang_rhys_factor": null, "classical_barrier_to_nonradiative_capture_eV": null, "emission_peak_if_radiative_eV": 0.7, "emission_width_at_300_K_eV": 0.15}}, "structure": {"cell": {"a": 3.241, "c": 12.871}, "sites": [["Mo", "2c", 0, 0, 0.2375], ["Se", "2d", "1/3", "2/3", 0.3688], ["S", "2d", "1/3", "2/3", 0.1193]], "relaxed_in": "r²SCAN+rVV10", "starting_structure": "a calculated one from the Materials Project"}, "ground_state": {"method": "r²SCAN+rVV10", "program": "our DFT code", "energy_above_hull_meV_per_atom": 16, "magnetic_order": "none"}, "notes_on_the_results": {"notes": ["Aligned by the mean electrostatic potential, HSE06's valence-band top lies 0.25 eV below r²SCAN+rVV10's, and its conduction-band bottom 0.19 eV above r²SCAN+rVV10's, whose gap is 0.86 eV with the supercell's settings. Unless it is said below, a deep level stays put while those edges move, so its depth changes by that edge's shift.", "At a charge of 0, its 3 nearest Mo (at first 2.52 Å away) move about 0.05 Å inwards. At a charge of −1, with one unpaired electron and 75% of the atoms' spin on two Mo, its 3 nearest Mo (at first 2.52 Å away) move about 0.05 Å inwards.", "These energies put the crystal 16 meV per atom above its competing phases of other formulas, which is within the functional's error, so it is taken as level with them, which narrows the chemical potentials' range or fixes them.", "Where a closed shell's last filled and first empty orbitals lay close in energy and were at least partly localised, our DFT code relaxed it in r²SCAN+rVV10 both without spin and as a triplet. For the charge of −2, where they lay 0.17 eV apart, the triplet was then relaxed in VASP too, and there it lies 0.04 eV lower than the closed shell, and so takes its place. So the spin at −2 is unsure in r²SCAN+rVV10. No state with opposed spins and no net moment was sought.", "At a charge of −1 the defect can capture a hole from the valence-band top, which frees 0.78 eV. The atoms then move, by 1.2 amu^½ Å in mass-weighted distance, and give 0.08 eV to phonons, so the emission peaks at 0.70 eV. They relax too little within the cell for the phonons' energy to be told from noise, but by a classical estimate the band is 0.15 eV wide at half its height at 300 K. As it came, that energy is 28 meV, for a Huang–Rhys factor of 2.9, which is only for information. The two states' parabolas cross 1.5 eV up, which is the classical barrier to capture without light. Any error in HSE06's gap passes into these energies. With so little relaxation the barrier can't be told from noise either. In our tests in GaN, this method's emission peaks were 0.15 to 0.9 eV too low.", "The remaining notes are on the crystal's structure and ground state.", "At its size, the gap in r²SCAN+rVV10 is typically 20 to 40% too narrow, by our tests, and can be under half the real one."]}, "run_times": {"this_property": ["Our DFT code, r²SCAN single point, 2 runs (6 atoms): 4 s (98 k-points) and 16 s (432 k-points) on 4 vCPUs.", "Our DFT code, r²SCAN single point with band energies, 4 runs (6 atoms, 225 k-points): from 3 s (bands at 21 k-points) to 8 s (bands at 31 k-points) on 4 vCPUs, summing to 25 s.", "Our DFT code, HSE06 single point with band energies (6 atoms, 225 k-points, bands at 3 k-points): 1.7 min on 16 vCPUs (Intel Xeon).", "Our DFT code, HSE06 single point (6 atoms, 225 k-points): 18 s on 16 vCPUs (AMD EPYC).", "Our DFT code, r²SCAN DFPT Γ-point phonons, permittivity and Born charges with their ground state (6 atoms, 225 k-points, further k-points of its own for the field's response): 49 s on 4 vCPUs (Intel Xeon 6975P-C).", "pydefect, finite-size charge corrections, 12 runs: 1 to 5 s each on 4 vCPUs, summing to 39 s.", "Our DFT code, r²SCAN+rVV10 relaxation of a supercell's atoms, to compare its spins, 2 runs (53 atoms, 1 k-point): 58 s (2 steps) and 4.0 min (spin-polarised, 4 steps) on 4 vCPUs (Intel Xeon).", "Its runs, timed or not, include those on the perfect crystal, and any on an element, but not those behind its hull of competing phases."]}}